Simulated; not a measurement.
{"material": "amorphous Ta₆₄Ge₃₆ oxide", "family": "optical oxide films and glasses", "design": {"base": "Ta", "second": "Ge", "second_percent": 36, "third": null, "third_percent": 0, "fourth": null, "fourth_percent": 0}, "nominal_atomic_percent": {"Ge": 10.84, "O": 69.88, "Ta": 19.28}, "method": "One cell of this glass, which learned potentials quenched from the melt and DFT then relaxed. One cell's values scatter about the glass's. Springs kept the hot anions from pairing. So fast a quench leaves more disorder than a real glass has, and the composition may really crystallise or unmix. VASP then calculated the cells in r²SCAN+rVV10 at one k-point, without spin. A cell counts as relaxed if no force is over 0.15 eV/Å. A learned potential proposes how the ions follow a strain or a field, and directions in which it slides are pinned. That can leave one cell's modulus a fifth too high. The moduli are Voigt's averages, an upper bound. Neighbours are counted within 1.32 times the cation's usual distance to its three nearest anions, and their means are over the cations. The mean bond length averages each kind of bond's median. The formation energy is from the elements' crystals and molecules, whose runs had their own cutoff and k-meshes, with no correction. The electrons' responses are plain r²SCAN's. The spectrum is of independent electrons on a finer mesh, with the empty bands raised by HSE06's shift. Tauc's line is fitted where α is 30,000 to 200,000 per cm, and no gap is given where it ends well below the cells' lowest transitions. The index is at 633 nm, from ε∞ in a finite field, with that spectrum's dispersion.", "check_against_measurements": {"summary": "Against measurements on dense films and bulk glasses of oxides and oxynitrides, this method's mean error, and its root-mean-square error in a change, were: density 1% low and 5% (45 cases); Young's modulus 18% low and 21% (29 cases); index 1% high and 3% (34 cases); dielectric constant κ 3% low and 37% (76 cases); Tauc gap 13% low and 23% (31 cases, and 1 with no value). Over amorphous materials of all sorts, they were 1% high and 2% for 50 bond lengths, and 1% high and 13% for 53 coordination numbers. No formation energy or thermal conductivity was compared.", "properties": {"density": {"bar": "met", "least_change_taken_as_resolved": "12%"}, "Young's modulus": {"bar": "missed, with an error in a change of 21% (23% among films), against a bar of 11% and 64% for predicting no change", "least_change_taken_as_resolved": "26%"}, "refractive index": {"bar": "missed, with an error in a change of 4.1% among films, against a bar of 3.5% and 19% for predicting no change", "least_change_taken_as_resolved": "7%"}, "dielectric constant κ": {"bar": "missed, with an error in a change of 37% (45% among films), against a bar of 15% and 90% for predicting no change", "least_change_taken_as_resolved": "57%"}, "Tauc gap": {"bar": "missed, with an error in a change of 23%, against a bar of 9% and 39% for predicting no change", "least_change_taken_as_resolved": "26%"}, "mean bond length": {"bar": "missed, with an error in a change of 2.7% among films, against a bar of 2% and 22% for predicting no change", "least_change_taken_as_resolved": "4%"}, "mean coordination number": {"bar": "missed, with an error in a change of 13% (15% among films), against a bar of 10% and 69% for predicting no change", "least_change_taken_as_resolved": "17%"}}}, "atoms_in_the_cell": {"Ge": 11, "O": 72, "Ta": 20}, "density_g_per_cm3": 6.199, "youngs_modulus_gpa": 74.276, "mean_coordination": 5.0, "mean_bond_length_angstrom": 1.881, "formation_energy_ev_per_atom": -2.598, "bulk_modulus_gpa": 54.579, "shear_modulus_gpa": 29.17, "failures": [], "structure_from_the_learned_potential": {"cubic_cell_side_angstrom": 11.431, "positions_angstrom": {"Ge": [[9.037, 9.966, 6.312], [4.165, 11.392, 6.764], [6.529, 2.186, 6.651], [9.69, 0.524, 2.013], [4.019, 8.51, 11.063], [1.041, 8.798, 10.592], [7.419, 1.976, 3.642], [11.297, 10.321, 4.03], [0.601, 7.516, 3.98], [5.18, 2.909, 2.189], [9.248, 4.714, 0.454]], "O": [[6.676, 3.452, 2.981], [10.572, 4.319, 10.894], [3.797, 3.208, 3.193], [4.761, 10.98, 5.201], [7.409, 9.947, 5.593], [9.931, 9.581, 4.847], [9.887, 6.499, 9.385], [4.923, 3.67, 0.665], [0.648, 6.1, 7.875], [6.659, 10.249, 0.69], [2.533, 0.555, 6.715], [6.624, 8.064, 3.317], [8.216, 0.569, 2.943], [1.756, 6.416, 3.359], [0.658, 9.795, 6.728], [11.431, 8.103, 0.375], [4.643, 5.827, 3.496], [5.157, 1.249, 7.456], [7.143, 11.16, 9.684], [0.554, 0.336, 8.7], [4.521, 7.82, 1.161], [8.656, 6.092, 7.034], [10.177, 5.005, 4.789], [10.503, 7.389, 3.083], [4.984, 8.296, 5.581], [9.332, 0.438, 0.318], [4.853, 6.165, 7.073], [0.393, 0.325, 4.813], [5.977, 3.108, 9.608], [6.922, 5.498, 4.909], [2.83, 7.861, 7.358], [0.45, 8.51, 9.024], [1.143, 9.161, 3.727], [5.788, 1.116, 11.395], [10.767, 10.632, 2.386], [1.49, 4.925, 10.081], [3.978, 0.593, 9.605], [9.204, 8.722, 7.538], [6.442, 5.874, 0.993], [10.036, 10.147, 10.178], [2.856, 2.578, 10.687], [3.949, 10.214, 0.052], [7.484, 1.584, 8.028], [5.059, 10.074, 2.883], [9.943, 4.615, 2.075], [0.777, 1.326, 11.343], [6.682, 7.937, 7.705], [4.493, 9.976, 7.717], [8.995, 6.462, 0.579], [7.953, 8.482, 10.106], [2.444, 7.824, 10.874], [5.519, 3.581, 6.246], [9.64, 0.08, 6.921], [7.821, 3.843, 0.085], [2.53, 4.81, 1.434], [10.237, 3.845, 8.177], [5.694, 1.239, 2.568], [8.848, 2.968, 4.231], [3.41, 0.806, 1.259], [9.783, 1.613, 9.445], [10.574, 1.97, 2.434], [8.826, 9.264, 1.205], [11.149, 1.981, 6.743], [1.303, 10.499, 10.866], [8.211, 3.315, 6.643], [4.834, 8.075, 9.609], [7.15, 5.85, 9.53], [0.977, 3.69, 3.72], [6.842, 1.349, 5.164], [3.175, 4.844, 5.239], [0.296, 7.3, 5.646], [4.406, 5.346, 10.367]], "Ta": [[10.515, 3.561, 3.44], [2.551, 4.659, 3.41], [8.188, 10.152, 10.891], [8.289, 7.338, 8.579], [9.921, 7.842, 1.372], [6.242, 4.699, 10.678], [1.015, 7.896, 7.31], [2.65, 0.67, 11.038], [0.683, 0.246, 6.748], [5.198, 11.173, 1.38], [5.871, 9.529, 4.585], [2.953, 4.378, 11.1], [10.975, 0.373, 10.285], [5.635, 6.871, 2.283], [5.009, 5.214, 5.536], [8.528, 4.917, 5.664], [11.138, 5.113, 9.193], [5.841, 1.189, 9.564], [9.504, 2.08, 7.669], [4.812, 8.095, 7.686]]}}, "structure_relaxed_by_dft": {"cubic_cell_side_angstrom": 11.427, "positions_angstrom": {"Ge": [[9.046, 9.96, 6.311], [4.168, 11.391, 6.762], [6.533, 2.2, 6.66], [9.681, 0.526, 2.009], [4.012, 8.497, 11.063], [1.015, 8.788, 10.587], [7.408, 1.971, 3.64], [11.306, 10.331, 4.02], [0.603, 7.516, 3.976], [5.179, 2.909, 2.18], [9.239, 4.706, 0.446]], "O": [[6.683, 3.458, 2.961], [10.569, 4.306, 10.884], [3.805, 3.208, 3.202], [4.767, 10.978, 5.197], [7.41, 9.928, 5.612], [9.931, 9.594, 4.834], [9.899, 6.495, 9.382], [4.918, 3.675, 0.653], [0.664, 6.098, 7.873], [6.644, 10.225, 0.674], [2.54, 0.571, 6.71], [6.626, 8.052, 3.314], [8.212, 0.551, 2.953], [1.775, 6.433, 3.352], [0.646, 9.804, 6.733], [0.008, 8.094, 0.403], [4.625, 5.817, 3.492], [5.163, 1.25, 7.457], [7.139, 11.137, 9.673], [0.559, 0.365, 8.701], [4.483, 7.805, 1.181], [8.639, 6.072, 7.03], [10.17, 5.023, 4.775], [10.492, 7.385, 3.1], [4.983, 8.281, 5.586], [9.303, 0.448, 0.313], [4.851, 6.164, 7.091], [0.386, 0.348, 4.81], [5.966, 3.112, 9.595], [6.906, 5.503, 4.894], [2.829, 7.882, 7.385], [0.413, 8.497, 9.021], [1.156, 9.163, 3.726], [5.801, 1.117, 11.399], [10.782, 10.641, 2.369], [1.496, 4.918, 10.08], [3.983, 0.58, 9.6], [9.23, 8.699, 7.525], [6.437, 5.886, 0.964], [10.059, 10.133, 10.202], [2.852, 2.569, 10.685], [3.94, 10.205, 0.064], [7.479, 1.59, 8.054], [5.075, 10.07, 2.882], [9.926, 4.617, 2.074], [0.778, 1.31, 11.381], [6.692, 7.947, 7.708], [4.499, 9.98, 7.722], [8.991, 6.458, 0.56], [7.969, 8.47, 10.107], [2.436, 7.818, 10.829], [5.509, 3.591, 6.256], [9.632, 0.087, 6.934], [7.81, 3.825, 0.084], [2.541, 4.815, 1.43], [10.218, 3.85, 8.155], [5.701, 1.24, 2.576], [8.836, 2.974, 4.243], [3.416, 0.811, 1.267], [9.78, 1.609, 9.448], [10.554, 1.982, 2.421], [8.832, 9.274, 1.215], [11.143, 1.99, 6.733], [1.312, 10.49, 10.841], [8.186, 3.314, 6.652], [4.859, 8.077, 9.62], [7.17, 5.849, 9.515], [0.982, 3.7, 3.713], [6.837, 1.353, 5.173], [3.157, 4.851, 5.256], [0.302, 7.298, 5.645], [4.41, 5.364, 10.344]], "Ta": [[10.509, 3.566, 3.444], [2.558, 4.666, 3.414], [8.188, 10.143, 10.896], [8.294, 7.321, 8.574], [9.91, 7.832, 1.384], [6.239, 4.703, 10.66], [1.009, 7.904, 7.31], [2.655, 0.658, 11.034], [0.684, 0.267, 6.747], [5.19, 11.172, 1.374], [5.88, 9.52, 4.585], [2.969, 4.375, 11.095], [10.978, 0.372, 10.299], [5.633, 6.861, 2.279], [4.994, 5.223, 5.539], [8.515, 4.907, 5.643], [11.147, 5.104, 9.183], [5.851, 1.185, 9.557], [9.495, 2.082, 7.677], [4.816, 8.092, 7.69]]}}, "run_times": ["melt and quench on the learned potential PET-MAD-S 1.6 (with VASP's single points, to correct its pressure), 6 runs (96 to 103 atoms): 4,966 to 8,247 s each on 4 vCPUs (AMD EPYC, Intel Xeon).", "r²SCAN+rVV10 relaxation in VASP, 6 runs (96 to 103 atoms): 867 to 6,628 s each on 16 vCPUs (AMD EPYC).", "r²SCAN response to a field in VASP, 4 runs (96 to 103 atoms): 1,629 to 3,206 s each on 16 vCPUs (AMD EPYC, Intel Xeon).", "r²SCAN+rVV10 force constants in VASP, 4 runs (96 to 103 atoms): 1,260 to 1,585 s each on 16 vCPUs (AMD EPYC, Intel Xeon).", "r²SCAN+rVV10 elastic constants in VASP, 6 runs (96 to 103 atoms): 1,772 to 3,646 s each on 16 vCPUs (AMD EPYC, Intel Xeon).", "HSE06 levels in VASP, 4 runs (96 to 103 atoms): 251 to 356 s each on 16 vCPUs (AMD EPYC).", "r²SCAN optical spectrum in VASP, 4 runs (96 to 103 atoms): 610 to 971 s each on 16 vCPUs (AMD EPYC, Intel Xeon).", "r²SCAN response to a field in VASP (again, by damped steps, as the Born charges had missed their sum rule) (103 atoms): 4,738 s on 16 vCPUs (AMD EPYC)."]}